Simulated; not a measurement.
{"formula": "N3S3F3", "space_group": "R-3", "property": "spin–orbit splittings at the band edges", "method": {"name": "r²SCAN with spin–orbit coupling", "program": "dft", "known_error": "In our tests on 11 semiconductors with no atom heavier than tellurium, r²SCAN's split-off energies were typically 5% under the measured ones (in Carrier and Wei, arXiv:cond-mat/0403409), while its gaps are usually too narrow, and its spin splittings have had only one test against measurement (Sakano et al., arXiv:1205.3005)."}, "notes": ["The bands, and so the gap, were made self-consistent with spin–orbit coupling, with no atom moved.", "The crystal has an inversion, which with time reversal keeps every level twofold, so no band's spins are split.", "Coordinates of k are in the reciprocal axes of the conventional cell.", "The remaining notes are on the crystal's structure and ground state.", "In a crystal of molecules, the gap in r²SCAN+rVV10 was typically 35 to 45% narrower than by G₀W₀ in our tests."], "values": {"r²SCAN_gap_without_the_coupling_eV": 4.37, "r²SCAN_gap_with_the_coupling_eV": 4.37, "valence_top_at": "zone-boundary point k = (0.5, 0.5, 0)", "conduction_bottom_at": "zone-boundary point k = (0, 1, 0.5)", "valence_spin_splitting_meV": 0, "valence_spin_splitting_coefficient_α_eV_Å": 0, "conduction_spin_splitting_meV": 0, "conduction_spin_splitting_coefficient_α_eV_Å": 0}, "structure": {"cell": {"a": 10.068, "c": 9.157}, "sites": [["N", "18f", 0.0311, 0.1658, 0.3345], ["S", "18f", 0.0333, 0.1758, 0.6902], ["F", "18f", 0.0345, 0.191, 0.8689]], "relaxed_in": "r²SCAN+rVV10", "starting_structure": "a calculated one from the Materials Project"}, "ground_state": {"method": "r²SCAN+rVV10", "program": "dft", "energy_above_hull_meV_per_atom": 392, "magnetic_order": "none"}, "notes_on_the_results": {"notes": ["Without the coupling, neither edge is a threefold level that lies clear of the other bands, so no split-off energy is given."]}, "run_times": {"this_property": ["r²SCAN single point, 2 runs (18 atoms): 12 s (54 k-points) and 15 s (160 k-points) on 4 vCPUs (Intel Xeon).", "r²SCAN single point with band energies (18 atoms, 54 k-points, bands at 46 k-points): 13 s on 16 vCPUs (Intel Xeon).", "r²SCAN single point with band energies, 2 runs (18 atoms, 54 k-points): 11 s (bands at 27 k-points) and 11 s (bands at 30 k-points) on 4 vCPUs (Intel Xeon).", "r²SCAN+SOC single point with band energies (18 atoms, 54 k-points, with a search for the band edges over many further k-points): 10 s on 16 vCPUs (Intel Xeon).", "Together these used 9.4 vCPU-minutes."]}}